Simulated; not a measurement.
{"material": "amorphous Al₃₅Hf₃₅Zr₃₀ oxide", "nominal_atomic_percent": {"Al": 12.39, "Hf": 12.39, "O": 64.6, "Zr": 10.62}, "how_its_cells_were_made": "The learned potential PET-MAD-S 1.6 cooled 6 melts of about 97 atoms (starting temperature 4100 to 4500 K) at 90 to 99 K/ps, with its pressure corrected to DFT's, to 45% of their starting temperature, and then to 300 K in a few ps. VASP, in r²SCAN+rVV10 without spin, then relaxed each glass's atoms and volume at 0 K. Springs kept the hot anions from pairing. So fast a quench leaves more disorder than a real glass has, and the composition may really crystallise or unmix.", "cell": "Number 3 of 6. One cell's values scatter about the glass's.", "atoms_in_the_cell": {"Al": 12, "Hf": 12, "O": 62, "Zr": 10}, "structure": {"method": "A learned potential's quench, last relaxed in r²SCAN+rVV10 by our DFT code.", "cubic_cell_side_angstrom": 10.523, "positions_angstrom": {"Al": [[2.93, 10.37, 3.92], [1.37, 7.44, 4.38], [2.81, 8.9, 8.88], [2.37, 2.77, 2.85], [7.93, 6.47, 9.43], [7.41, 4.5, 0.56], [8.64, 0.98, 6.86], [9.81, 6.6, 6.65], [8.11, 5.13, 3.15], [3.24, 9.01, 1.57], [4.33, 0.51, 9.69], [8.71, 3.79, 5.44]], "Hf": [[9.87, 6.97, 1.54], [4.09, 4.01, 7.01], [1.46, 4.28, 5.68], [1.72, 6.04, 9.1], [8.08, 1.11, 10.49], [0.4, 9.83, 6.17], [6.82, 6.29, 6.19], [2.94, 3.1, 10.1], [8.6, 8.78, 4.16], [5.0, 8.44, 4.62], [10.02, 9.16, 9.11], [6.24, 1.01, 5.36]], "O": [[2.53, 5.24, 7.28], [3.22, 5.21, 10.45], [10.21, 8.23, 7.29], [5.6, 6.57, 4.31], [9.13, 7.49, 10.24], [8.37, 2.16, 8.31], [9.17, 10.5, 5.29], [1.86, 0.35, 5.25], [3.05, 1.49, 8.85], [4.14, 1.65, 0.61], [3.39, 1.46, 3.29], [9.47, 8.95, 2.24], [4.4, 10.48, 5.29], [6.04, 0.98, 9.22], [8.11, 9.87, 9.35], [5.9, 2.27, 3.74], [2.57, 2.7, 6.42], [7.21, 4.74, 4.71], [4.57, 3.65, 9.02], [10.04, 0.29, 7.71], [5.65, 8.09, 6.45], [10.33, 3.38, 6.38], [6.56, 5.99, 10.51], [3.51, 7.24, 8.82], [3.85, 4.07, 2.38], [3.89, 4.56, 5.11], [10.45, 5.78, 8.2], [1.96, 9.77, 7.58], [0.7, 6.22, 5.51], [5.15, 2.09, 6.79], [3.58, 7.27, 1.52], [9.69, 2.79, 10.43], [8.98, 5.0, 1.43], [6.75, 0.34, 1.24], [0.14, 8.64, 4.56], [8.64, 5.18, 6.62], [1.34, 3.8, 9.1], [4.42, 9.69, 2.74], [6.67, 4.62, 2.2], [7.35, 7.29, 8.05], [9.02, 1.4, 1.88], [7.87, 2.26, 5.8], [1.62, 4.21, 3.66], [7.12, 0.03, 6.89], [9.31, 3.9, 3.72], [10.46, 10.51, 0.03], [2.94, 8.29, 4.55], [5.69, 8.5, 10.04], [8.19, 4.71, 9.33], [8.43, 7.43, 5.6], [1.9, 9.71, 2.48], [0.81, 5.86, 0.5], [6.92, 2.88, 0.07], [0.82, 1.76, 2.83], [6.01, 4.7, 7.21], [3.31, 9.68, 10.47], [6.71, 9.68, 4.24], [1.27, 8.08, 9.52], [8.53, 6.84, 3.09], [1.07, 6.83, 2.77], [1.71, 3.4, 1.25], [4.35, 9.89, 8.19]], "Zr": [[5.25, 1.08, 2.18], [0.1, 0.04, 1.97], [6.45, 2.91, 8.54], [3.19, 0.78, 6.86], [9.88, 3.76, 8.57], [4.75, 6.85, 10.38], [10.11, 3.12, 1.88], [6.37, 9.21, 8.25], [5.33, 4.37, 3.73], [2.31, 5.47, 1.83]]}}, "density": {"method": "The volume that VASP's r²SCAN+rVV10 gave after the learned potential's quench.", "known_error": "It was 4% from the measured density (root mean square) in 45 oxide glasses and dense films.", "g_per_cm3": 6.23}, "thermal_conductivity": {"method": "Calculated by the harmonic theory of Allen and Feldman, in r²SCAN+rVV10 without spin, by our plane-wave PAW DFT code. That relaxed the cell's atoms again at its volume, to 0.003 eV/Å, and found its force constants by perturbation theory, at 500 eV and Γ. They were interpolated to 4×4×4 wavevectors, with the long-ranged forces of the Born charges. A mode's diffusivity sums its couplings to the others by the heat flux, and we gave that sum's delta function a Gaussian's standard deviation of 1.3 meV, which is four spacings of the lower half of the modes. The modes have Bose–Einstein statistics, and the structure is frozen at every temperature. Anharmonicity, the long free paths of sound waves, any electrons' heat and a film's interfaces are left out.", "known_error": "It usually reads low, and it failed its check on films. For about 55 bulk oxide glasses at room temperature, it gave a median 0.8 of the measured value, and 0.65 to 1.1 for eight in ten. About a quarter of those were measured as diffusivities, which we multiplied by our own heat capacities. For 19 oxide and nitride films the median was 0.8 too, but that range was 0.5 to 1.6, and it predicted the changes between one laboratory's films no better than assuming none. In–Zn and In–Ga–Zn oxides read 0.45 to 0.75, and no oxide of Hf or Zr could be checked. Other temperatures are nearly unchecked, and the cold values can be much lower still, as Si₃N₄'s was at 100 K.", "at_300_k_w_per_m_k": 0.879, "along_x_y_and_z_at_300_k_w_per_m_k": [0.88, 0.87, 0.888], "by_temperature_w_per_m_k": {"100 K": 0.382, "150 K": 0.559, "200 K": 0.698, "250 K": 0.803, "300 K": 0.879, "400 K": 0.977, "500 K": 1.03, "600 K": 1.07}}, "dielectric_response": {"method": "Perturbation theory in r²SCAN+rVV10 by our DFT code, on a shifted 2×2×2 mesh, with the ions' part from the harmonic modes at Γ. One soft mode can dominate that part in a cell.", "known_error": "These weren't themselves checked against measurements. In 356 oxide cells both constants were a median 2% above those of a method in VASP, whose static constant erred by about 25% against measured oxides. That one was 1.6 to 1.8 times too high for five of nine films with much La or Zr, and only 0.4 to 0.6 of the four highest measured constants, those of Nb₂O₅, SrTa₂O₆, LaLuO₃ and a bismuth borate.", "electronic_dielectric_constant": 3.94, "static_dielectric_constant": 18.1, "mean_born_charges_e": {"Al": 2.99, "Hf": 4.9, "O": -2.33, "Zr": 4.96}}, "run_times": ["r²SCAN+rVV10 relaxation, perturbation theory with a field and Allen–Feldman sums in our DFT code (96 atoms): 539 s on 16 vCPUs (AMD EPYC)."]}